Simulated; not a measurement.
{"formula": "La2Mg3Ag2", "space_group": "C2/m", "property": "Bader charges", "method": {"name": "r²SCAN, with Bader's analysis of the density", "program": "our DFT code", "known_error": "In our tests on over 100 crystals, our DFT code's and VASP's mean charges of an element differed by 0.01 e in the median, and by about 0.3 e at most, in perchlorates, where our DFT code's match a calculation with all the electrons."}, "notes": ["Sites are numbered by element in the order of the structure's list, and are given only where an element's atoms differ by 0.05 e or more.", "A Bader charge is not an oxidation state: in a salt it's usually smaller, and in an alloy it also counts how the atoms share the space.", "Our own script averages the atoms' charges, and gives any maximum of the density on a bond between two like atoms of a non-metal or metalloid to those atoms.", "Electrons between the atoms, as in an electride, count as an atom's unless the density has a maximum there."], "values": {"mean_charges_e": {"La": 1.21, "Mg": 0.54, "Ag": -2.01}, "charges_of_unlike_sites_e": {"Mg1": 0.68, "Mg2": 0.46}, "mean_basin_volumes_Å3": {"La": 27.3, "Mg": 18.6, "Ag": 37.0}}, "structure": {"cell": {"a": 10.762, "b": 4.437, "c": 7.743, "beta": 94.48}, "sites": [["La", "4i", 0.3708, 0, 0.6592], ["Mg", "2a", 0, 0, 0], ["Mg", "4i", 0.3238, 0, 0.1288], ["Ag", "4i", 0.0821, 0, 0.6551]], "relaxed_in": "r²SCAN", "starting_structure": "a calculated one from the Alexandria database"}, "ground_state": {"method": "r²SCAN", "program": "our DFT code", "energy_above_hull_meV_per_atom": 60, "magnetic_order": "none"}, "notes_on_the_results": {"notes": ["The remaining notes are on the crystal's structure and ground state.", "Another structure of this formula, one from Alexandria in space group C2/m too but with its atoms arranged differently, lies 51 meV per atom below the crystal."]}, "run_times": {"this_property": ["Our DFT code, r²SCAN single point with Bader charges (7 atoms, 540 k-points): 8 s on 16 vCPUs (AMD EPYC)."]}}